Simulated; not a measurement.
{"formula": "Cs(NH3)OH", "space_group": "C2/m", "property": "electric field gradients and quadrupole couplings", "method": {"name": "r²SCAN+rVV10", "program": "dft", "known_error": "In our tests on 74 crystals, 83 quadrupole couplings of various elements lay typically 10% from the measured ones, and within 25% four times in five, though small ones can be far off."}, "notes": ["The gradients are for atoms at rest. Vzz is the tensor's principal value of largest size. A coupling is the size of eQVzz/h, for the isotope's tabulated quadrupole moment Q (Stone, IAEA, INDC(NDS)-0833, 2021). A site's number counts its element's sites in the structure's order.", "Our tests had no ²H, and no ¹⁴N in a molecule. Where water or a CH₃, NH₃ or NH₄ group turns, a measured coupling is an average, and can be far smaller.", "The remaining notes are on the crystal's structure and ground state.", "The gap in r²SCAN+rVV10 is typically 20 to 30% too narrow, by our tests."], "caution": "The crystal's structure or ground state is in some doubt; see the notes after the results.", "structure": {"cell": {"a": 9.539, "b": 5.29, "c": 8.316, "beta": 124.4}, "sites": [["Cs", "4i", 0.0746, 0, 0.3225], ["O", "4i", 0.2718, 0, 0.7579], ["N", "4i", 0.3351, 0, 0.1564], ["H", "4i", 0.3083, 0, 0.0179], ["H", "4i", 0.3921, 0, 0.813], ["H", "8j", 0.2179, 0.3416, 0.8274]], "relaxed_in": "r²SCAN+rVV10", "starting_structure": "a calculated one from the Alexandria database"}, "values": {"sites": {"Cs": {"Vzz_1e21_V_per_m2": 3.34, "asymmetry": 0.08, "isotope": "133Cs", "quadrupole_coupling_size_MHz": 0.277, "highest_NQR_line_MHz": 0.059}, "O": {"Vzz_1e21_V_per_m2": 13.4, "asymmetry": 0.05, "isotope": "17O", "quadrupole_coupling_size_MHz": 8.32, "highest_NQR_line_MHz": 2.49}, "N": {"Vzz_1e21_V_per_m2": -6.8, "asymmetry": 0.04, "Vzz_axis": "at 68° to the line to its nearest atom, an H", "isotope": "14N", "quadrupole_coupling_size_MHz": 3.36, "highest_NQR_line_MHz": 2.55}, "H1": {"Vzz_1e21_V_per_m2": 2.96, "asymmetry": 0.13, "isotope": "2H", "quadrupole_coupling_size_MHz": 0.205, "highest_NQR_line_MHz": 0.16}, "H2": {"Vzz_1e21_V_per_m2": 4.49, "asymmetry": 0.02, "isotope": "2H", "quadrupole_coupling_size_MHz": 0.311, "highest_NQR_line_MHz": 0.235}, "H3": {"Vzz_1e21_V_per_m2": 3.08, "asymmetry": 0.15, "isotope": "2H", "quadrupole_coupling_size_MHz": 0.213, "highest_NQR_line_MHz": 0.167}}}, "ground_state": {"method": "r²SCAN+rVV10", "program": "dft", "energy_above_hull_meV_per_atom": 24, "magnetic_order": "none"}, "notes_on_the_results": {"notes": ["By Löwdin's projections, N's p orbital along the axis of Vzz holds 1.73 electrons, and the two across it 1.33 each on average. These counts move charge from anions to cations, so they compare only between sites with like neighbours, and to about 0.03 electron. In our tests such counts followed large changes of a gradient, but not always those of about 10%.", "The remaining notes are on the crystal's structure and ground state.", "The crystal lies 24 meV per atom above another structure of this formula, one from the Materials Project in space group P2_1/c."]}, "run_times": {"this_property": ["r²SCAN+rVV10 single point with electric field gradients (14 atoms, 240 k-points): 10 s on 16 vCPUs (Intel Xeon).", "r²SCAN+rVV10 single point (14 atoms, 240 k-points): 9 s on 16 vCPUs (Intel Xeon).", "Together these used 5.1 vCPU-minutes."]}}